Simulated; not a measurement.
{"formula": "Ti2Ni2GaSb", "space_group": "I-42d", "property": "point defect", "of": {"defect": "Sb vacancy"}, "method": {"name": "DD-RSH-CAM supercell at one k-point, with the atoms held where r²SCAN left them after a search in PBEsol, and corrected for its size", "program": "VASP 6.6.1, with our DFT code for the band gap and the permittivities, and pydefect 0.10.1 for the correction"}, "notes": ["Charges from +3 to −3 were calculated, in a supercell of 60 atoms whose images lie 10.8 Å apart. There, at one mean-value k-point, away from Γ, VASP relaxed 17 defect structures with PBEsol, and then, with r²SCAN, the best at each charge that the defect held. A relaxation stops, often at its first step in the second functional, once it is predicted to gain under 4 meV more in the first or 8 meV in the second, and that gain is counted. One that runs out of steps may have up to 50 meV left. The size correction (after Kumagai and Oba) uses a static permittivity of 28 to 29 by axis.", "VASP then ran DD-RSH-CAM on three of the defect's structures and on the perfect cell, with the atoms held. Those are the states that were stable in r²SCAN or might become so, and the hybrid hasn't tested any other charge. The valence-band top is the perfect cell's highest level, moved by r²SCAN's step from its k-point to the true top, and the gap of 0.3 eV is DD-RSH-CAM's by our DFT code. These values leave out spin–orbit coupling, which hardly changes the ground state's gap. DD-RSH-CAM's share of exact exchange falls from 100% at short range to 5% at long range, which is the inverse of the crystal's electronic permittivity, and is half way between at 0.3 Å. Where a band edge is made of d levels whose shell isn't full, DD-RSH-CAM's gap can be far too wide: by 1 to 3 eV in the monoxides from MnO to NiO (Liu et al., 2020, J. Phys.: Condens. Matter 32, 015502). In our tests it is 0.7 eV too wide in TiO₂, whose shell is empty, and in LiCoO₂, whose cobalt has no moment, it is 6.5 eV where HSE06 gives 4.2.", "The remaining notes are on the crystal's structure and ground state.", "In an intermetallic compound, boride, carbide or silicide of a transition metal, the gap in r²SCAN can be too wide as well as too narrow."], "caution": "Some of these results are doubtful; see the notes after them.", "values": {"stable_charges": null, "transition_levels": null}, "structure": {"cell": {"a": 5.783, "c": 11.537}, "sites": [["Ti", "8c", 0, 0, 0.2422], ["Ni", "8d", 0.2453, 0.25, 0.125], ["Ga", "4a", 0, 0, 0], ["Sb", "4b", 0, 0, 0.5]], "relaxed_in": "r²SCAN", "starting_structure": "a calculated one from the Open Quantum Materials Database"}, "ground_state": {"method": "r²SCAN", "program": "our DFT code", "energy_above_hull_meV_per_atom": 0, "magnetic_order": "none"}, "notes_on_the_results": {"notes": ["Its levels in DD-RSH-CAM aren't settled, since not every run finished soundly.", "Counting from the valence-band top, the study from r²SCAN's energies, in HSE06's gap of 0.7 eV, has (+1/0) at 0.49 eV. That puts (+1/0) 0.22 eV below HSE06's conduction-band bottom.", "These further numbers aren't settled. By DD-RSH-CAM's own states, at +1 and −3, the charge is +1 throughout the gap."], "on_the_method": {"known_error": "This sort of defect wasn't checked systematically, but donors' levels deeper than 0.1 eV were 0.4 eV from measured ones on average, and anion vacancies' 0.2 eV."}}, "run_times": {"this_property": ["Our DFT code, r²SCAN DFPT permittivity and Born charges with their ground state (12 atoms, 200 k-points, further k-points of its own for the field's response): 21 s on 16 vCPUs (AMD EPYC).", "Our DFT code, RPA@r²SCAN dielectric matrix at one q-point with its ground state (12 atoms, 4 k-points, 805 empty bands, 150 eV screening cutoff): 14 s on 16 vCPUs (AMD EPYC).", "Our DFT code, DD-RSH-CAM single point (12 atoms, 75 k-points): 71 s on 16 vCPUs (Intel Xeon).", "Our DFT code, DD-RSH-CAM's screened stand-in single point with band energies (12 atoms, 75 k-points, bands at 2 k-points): 82 s on 16 vCPUs (AMD EPYC).", "Our DFT code, r²SCAN single point (12 atoms, 75 k-points): 10 s on 4 vCPUs (AMD EPYC).", "Our DFT code, HSE06 single point with band energies (12 atoms, 75 k-points, bands at 2 k-points): 1.9 min on 16 vCPUs (AMD EPYC).", "Our DFT code, r²SCAN single point with band energies (12 atoms, 5×5×5 k-mesh, bands at 4 k-points): 13 s on 4 vCPUs (AMD EPYC).", "Our DFT code, r²SCAN DFPT Γ-point phonons, permittivity and Born charges with their ground state (12 atoms, 200 k-points, further k-points of its own for the field's response): 89 s on 16 vCPUs (AMD EPYC).", "pydefect, finite-size charge corrections, 21 runs: 2 to 4 s each on 4 vCPUs, summing to 51 s.", "Its runs, timed or not, include those on the perfect crystal, and the semilocal search for the defect's structures."]}}